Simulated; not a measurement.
{"step": "AlI3* → AlI2* + I*", "covered_by": "Al*, 19 in the cell, or 16.4 a nm²", "face": "Al₃Sc(111)", "about": "Part of a network of reactions for the thermal atomic layer deposition of Al3Sc on itself. The slab was cut from the crystal at rev-vdW-DF2's lattice (a = 4.094 Å), and is 7.3 Å thick, with its lowest 50% of atoms held and Al and Sc outermost. In rev-vdW-DF2 it had the lowest surface energy of 9 endings of 5 low-index faces that aren't polar, each in its smallest cell, at chemical potentials midway between those of the film's equilibria with its two neighbouring solids. In rev-vdW-DF2's tests of this slab with Cl, CO and an adatom, a finer k-mesh than the energies' moved an energy of adsorption by up to 0.03 eV (2.3%), a wider cell (where the site was the same) by 0.04 eV (2.8%), and more held layers by 0.11 eV (7.6%), where the percentages are of those energies' mean size.", "method": "Plane-wave PAW DFT in our DFT code. rev-vdW-DF2 made the structures and vibrations, from starts that learned potentials proposed, and r²SCAN+rVV10, optB88-vdW and RPBE are single points on those structures. optB88-vdW is close kin to rev-vdW-DF2, so their agreement shows little. RPBE has no dispersion, so it binds large fragments too weakly, to the slab and to each other. A star marks what is adsorbed. Energies are electronic, with no zero-point energy unless they say so. PET-MAD ran with D3 dispersion. The slab is Al48Sc16, with its lowest 32 atoms held, in a cell of 1.16 nm² by 27.5 Å, with a dipole correction. Its k-mesh is 2×2 shifted for structures and 3×3 shifted for energies, which are extrapolated from a Gaussian smearing of 0.2 eV. Each energy had a search for lower electronic states. rev-vdW-DF2's also tested for a magnet, and the other methods have spin only where it found one. In a bond or a structure the slab's atoms are marked (s) and the layer's (l), and z is from the slab's highest atom under the layer alone. Atoms count as bonded within 1.22 times the sum of their covalent radii plus 0.1 Å, and hollows of different stacking aren't told apart. Wavenumbers are with the slab held still, so by the reduced mass the stretch of a bond to one of its atoms is too low, by up to about half where that atom is much the lighter. The layer is held still too, so the stretch of a heavy atom's bond to one of its light atoms can be several times too low. The layer serves as the surface. Its atoms stay near their places in the lowest arrangement found in which all touch the slab, and none of the slab's moves by over about 1.8 Å. Each energy is taken against that layer alone. Whatever the equation names is added to the whole layer. Whether such a layer would form, or last at a process's temperature, isn't tested here. Each reactant and product is at its lowest found, in a cell of its own with the whole layer.", "the_layer_alone_in_rev-vdW-DF2": {"copies_by_their_bonds": {"Al to 2 Al and 1 Sc": 5, "Al to 1 Al": 5, "Al to 1 Al and 1 Sc": 4, "Al to 1 Sc": 2, "Al to 3 Al": 2, "Al to 2 Al": 1}, "contacts_of_bonding_length_between_copies": {"Al–Al": 57}}, "search": "The learned potential PET-MAD began 18 scans and 40 guesses with the bonds half made, and refined the lowest. DFT tried 2 of its lowest paths, and a lower one may exist. Moves between sites are taken to be faster than the step.", "known_errors": ["Against 15 barriers of small molecules on Ru, Rh, Ir and NiAl, derived from measurements (three are those of functionals that match molecular beams, one of them RPBE), the mean absolute error was 0.41 eV (46% of the mean size) in rev-vdW-DF2, 0.50 (55%) in r²SCAN+rVV10, 0.35 (39%) in optB88-vdW and 0.16 (18%) in RPBE. On average rev-vdW-DF2 put the 7 from the gas 0.56 eV (77%) too low, the 5 splittings on the surface 0.29 eV (31%) too low and the 3 recombinations 0.28 eV (22%) too high. In rev-vdW-DF2, 29 differences between them of over 0.2 eV (0.87 on average) were 58% off, and 86% had the right sign. So rev-vdW-DF2 missed our pass mark (0.2 eV and 25%, with differences under 50% off and 85% right in sign). RPBE met it. Trends between faces are barely tested. No measured case had a halogen, a precursor or a large ligand, or was on Mo or a silicide.", "In all 26 whole reactions that were checked against tabulated enthalpies (of metal halides, carbonyls and RuO₄), all four methods put the way from the gaseous precursor to the film too far uphill, by a mean 1.6 to 1.9 eV a molecule (47% to 57% of the mean size). Their spread doesn't show this error, and how it's shared among the steps is unknown.", "That check is of clean faces. Among spectators only two values were checked, water's binding among O on Ru and CO's barrier to burning among O on Rh (with 0.44 of a layer, against the measured 0.5), and the mean absolute error was 0.18 eV (20% of the mean size) in rev-vdW-DF2, 0.33 (37%) in r²SCAN+rVV10, 0.18 (21%) in optB88-vdW and 0.27 (30%) in RPBE. These are too few for a pass.", "A lower arrangement may exist. A fragment that is no step's reactant has seldom had such a start.", "Of 161 random states and tops on covered faces, a search twice as long from another seed found one lower by over 0.1 eV for 29 (18%), by 1.12 eV at most, and only a higher one for 25. It found one for 1 of the 2 that had none.", "In 14 random cases with no spin in the narrower cells, VASP's r²SCAN+rVV10 gave the saddles' heights over their two ends within 0.008 eV of this program's on average (1.0% of their mean size), and 0.04 eV at worst."], "outcome": "The top is a saddle that was converged on DFT's forces, with a negative curvature along its mode. DFT relaxations from its two sides gave the structures before and after it. Those could stop at 0.05 eV/Å, so either may be a shelf and no true minimum.", "top_above_the_reactants_eV": {"covered": {"rev-vdW-DF2": 0.04, "r²SCAN+rVV10": 0.25, "optB88-vdW": -0.02, "RPBE": 0.07, "range": "0.27 eV, of values near zero (0.27 eV without RPBE)"}, "clean": {"rev-vdW-DF2": 0.19, "r²SCAN+rVV10": 0.18, "optB88-vdW": 0.2, "RPBE": 0.14}}, "top_above_the_free_molecule_eV": {"covered": {"rev-vdW-DF2": -2.32, "r²SCAN+rVV10": -2.0, "optB88-vdW": -2.39, "RPBE": -1.29, "range": "1.10 eV, 55% of their mean size (0.39 eV without RPBE)", "signs": "agree"}, "clean": {"rev-vdW-DF2": -2.34, "r²SCAN+rVV10": -2.35, "optB88-vdW": -2.35, "RPBE": -1.13}}, "rise_of_the_top_from_the_clean_face_eV": {"rev-vdW-DF2": 0.02, "r²SCAN+rVV10": 0.35, "optB88-vdW": -0.04, "RPBE": -0.16, "range": "0.51 eV, 358% of their mean size (0.39 eV without RPBE)", "signs": "differ"}, "rates": {"about": "By transition-state theory, at kT/h over the highest in free energy of the top and the two sides, with no tunnelling, diffusion or count of equivalent paths. Where two fragments meet, a constant is per site, and is to be multiplied by both coverages. The adsorbate's atoms vibrate harmonically on a rigid slab, with imaginary modes and those under 50 cm⁻¹ raised to that, which understates the entropy of what is loosely bound. They leave out the layer's own vibrations and the entropy of its arrangements. The products apart have no energy here, so no rise to them is counted.", "°C": [200, 300, 400], "forward": {"rev-vdW-DF2_zero_point_change_to_the_top_eV": -0.01, "rev-vdW-DF2_prefactor_over_the_top_at_300_°C_per_s": "2.0e+12", "log10_rate_constant_per_s": {"rev-vdW-DF2": [12.0, 12.0, 12.1], "r²SCAN+rVV10": [9.7, 10.1, 10.5], "optB88-vdW": [12.6, 12.5, 12.5], "RPBE": [11.6, 11.8, 11.9], "range": [2.9, 2.4, 2.0], "range_without_RPBE": [2.9, 2.4, 2.0]}}, "from_the_gas": {"about": "Of an ideal gas that is trapped at every collision, and then either leaves or takes this step, on 15 sites a nm².", "collisions_per_site_and_s_at_10_Pa": [4000.0, 3600.0, 3400.0], "log10_chance_per_collision": {"rev-vdW-DF2": [0.0, 0.0, 0.0], "r²SCAN+rVV10": [0.0, 0.0, 0.0], "optB88-vdW": [0.0, 0.0, 0.0], "RPBE": [0.0, 0.0, 0.0], "range": [0.0, 0.0, 0.0], "range_without_RPBE": [0.0, 0.0, 0.0]}}}, "in_rev-vdW-DF2": {"apart": {"AlI3*": "Al to 3 Al; I to 1 Al (×3)"}, "along_the_path": {"before": {"eV_against_the_top_on_the_structures_mesh": -0.07, "parting_Al1–I3_Å": 2.83, "bonded": "Al to 3 Al; I to 1 Al (×3)"}, "top": {"eV_against_the_top_on_the_structures_mesh": 0.0, "parting_Al1–I3_Å": 3.16, "bonded": "Al to 3 Al; I to 1 Al (×2); I to 2 Al"}, "after": {"eV_against_the_top_on_the_structures_mesh": -0.04, "parting_Al1–I3_Å": 3.71, "bonded": "Al to 4 Al; I to 1 Al (×2); I to 2 Al"}}, "at_the_top": {"bonds_to_the_slab_Å": {"Al1–Al(l)": [2.73, 2.75, 2.9], "I2–Al(l)": [2.79], "I3–Al(l)": [2.77, 3.11], "I4–Al(l)": [2.76]}, "own_bonds_Å": {"Al1–I2": 2.79, "Al1–I3": 3.16, "Al1–I4": 2.79}, "bader_charge_e": -1.33, "bader_charges_e": {"Al1": 0.75, "I2": -0.71, "I3": -0.66, "I4": -0.71}, "work_function_eV": {"the_layer_alone": 4.21, "with_it": 4.47}, "wavenumbers_cm-1": "15i 24 27 33 47 62 77 86 97 149 194 239", "structure_Å": "Al1 0.00 0.00 4.45; I2 -2.40 -0.47 5.79; I3 1.41 -2.42 5.91; I4 0.88 2.14 5.99; Al(l) -0.79 1.23 2.14; Al(l) -0.20 -1.46 2.12; Al(l) 1.78 0.41 2.19; Al(l) -2.90 -0.09 3.08; Al(l) -0.19 -3.72 3.58; Al(l) 2.20 -2.05 3.29; Al(l) 1.24 2.88 3.36"}}, "doubts": ["Some of these results are doubtful; see the notes after them."], "notes_on_the_results": {"doubts": ["AlI3* moves distant atoms of the slab or the layer by up to 0.92 Å, so its energy may include a change of the face itself.", "In rev-vdW-DF2 1 of 5 starts of AlI3* didn't stay as they were. The lowest of those moved an atom of the surface by 2.5 Å, 0.46 eV below the given state, which may be short-lived.", "The top moves distant atoms of the slab or the layer by up to 1.14 Å, so its energy may include a change of the face itself.", "The top is taken against the reactant's rearranged layer too."]}, "run_times": ["a search for a fragment's layers with the learned potential PET-MAD (84 atoms): 1,716 s on 16 vCPUs (AMD EPYC).", "anneals by molecular dynamics, and relaxations with a learned potential, and not DFT (83 atoms): 96 s on one shared H100.", "relaxations with a learned potential, and not DFT (83 atoms): 1 s on one shared H100.", "rev-vdW-DF2 relaxation of a slab in our DFT code, 5 runs (83 atoms): 60 to 80 s each on 16 vCPUs (AMD EPYC).", "rev-vdW-DF2 single point on a slab in our DFT code, with a search for lower electronic states, 6 runs (83 to 87 atoms): 43 to 574 s each on 16 vCPUs (AMD EPYC, Intel Xeon).", "a search for a fragment's poses with the learned potential PET-MAD (87 atoms): 1,620 s on 16 vCPUs (Intel Xeon).", "a search for a step's saddles with the learned potential PET-MAD (87 atoms): 657 s on 16 vCPUs (AMD EPYC).", "rev-vdW-DF2 search for a saddle and its ends in our DFT code, with the learned potential PET-MAD choosing the steps (87 atoms): 607 s on 16 vCPUs (AMD EPYC).", "r²SCAN+rVV10 single point on a slab in our DFT code, with a search for lower electronic states, 3 runs (83 to 87 atoms): 78 to 122 s each on 16 vCPUs (AMD EPYC, Intel Xeon).", "optB88-vdW single point on a slab in our DFT code, with a search for lower electronic states, 3 runs (83 to 87 atoms): 40 to 64 s each on 16 vCPUs (AMD EPYC, Intel Xeon).", "RPBE single point on a slab in our DFT code, with a search for lower electronic states, 3 runs (83 to 87 atoms): 23 to 32 s each on 16 vCPUs (AMD EPYC).", "rev-vdW-DF2 force constants of an adsorbate by finite differences in our DFT code (87 atoms): 294 s on 16 vCPUs (AMD EPYC)."]}